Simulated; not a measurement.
{"formula": "PrCoAl4", "space_group": "Pmma", "property": "Seebeck coefficient against doping and temperature", "of": {"carriers": "electrons"}, "method": {"name": "Boltzmann equation at a constant relaxation time, on HSE06's bands without spin–orbit coupling, as our own script fitted them to its levels and r²SCAN's", "program": "Our DFT code and BoltzTraP2 26.3.1", "known_error": "In our tests on five undoped semimetals at 300 K, it had the wrong sign in two, and missed the measured coefficients by 8 to 79 μV/K, while it gave another, Fe₂VAl, a false gap of about 1 eV. In later tests with our DFT code on ScAs and WSi₂, whose bands overlap by over 1 eV, it had the right signs, and missed their small coefficients by up to 7 μV/K. Our only test on a doped crystal whose bands overlap by over 0.1 eV in r²SCAN was Cu₃SbSe₄, which is really a semiconductor, and there it missed measured coefficients by up to 370 μV/K. Those tests were with spin–orbit coupling."}, "notes": ["Each mass is that of one parabolic band with as many electrons and the same conductivity or Seebeck coefficient. Those are of the electrons alone, and count the undoped crystal's own among them.", "The values without an axis are for grains of all orientations side by side.", "While one sign of carrier conducts, the coefficient depends on how the relaxation time changes with energy, and not on its length. The second set of values has scattering in proportion to the density of states, which in doped crystals missed measurements by more, nearly always falling short, and sometimes had the wrong sign. Among undoped semimetals it had the measured sign in CoSi, NbP, NbAs, TaAs and ScAs, but on r²SCAN's bands not in Fe₂VAl.", "Doping only moves the Fermi level in the static crystal's bands, which is crude at 10²¹ per cm³. Phonon drag and polarons are left out, and whether the crystal can be so doped or so heated isn't calculated.", "The remaining notes are on the crystal's structure and ground state.", "Pr is calculated as trivalent, with its 4f electrons held in the core, so their moment and levels are left out. Its PAW file is pslibrary's, regenerated with an added f projector that was set by agreement with VASP.", "r²SCAN puts the magnetic metals Cr, Fe and Co too low in energy beside many of their compounds, so one that has been made can seem unstable, most of all where that element is among its competing phases."], "caution": "Some of these results are doubtful; see the notes after them.", "values": {"net_doping_per_cm3": [1e+18, 1e+19, 1e+20, 1e+21], "seebeck_coefficient_microvolt_per_K": {"300 K": [-14, -14, -16, -23], "600 K": [-15, -15, -18, -34], "900 K": [-9, -9, -12, -34]}, "seebeck_coefficient_with_scattering_by_density_of_states_microvolt_per_K": {"300 K": [29, 29, 29, 21], "600 K": [48, 48, 49, 42], "900 K": [59, 59, 59, 57]}, "seebeck_coefficient_by_axis_microvolt_per_K": {"a": {"300 K": [-21, -22, -26, -38], "600 K": [-24, -25, -30, -53], "900 K": [-21, -21, -25, -52]}, "b": {"300 K": [-16, -17, -20, -27], "600 K": [-13, -13, -18, -40], "900 K": [-2, -2, -7, -39]}, "c": {"300 K": [-6, -6, -6, -4], "600 K": [-7, -7, -8, -8], "900 K": [-2, -2, -3, -9]}}, "conductivity_over_relaxation_time_1e18_per_ohm_m_s": {"300 K": [70, 70, 72, 89], "600 K": [75, 75, 76, 88], "900 K": [82, 82, 83, 91]}, "conductivity_over_relaxation_time_by_axis_1e18_per_ohm_m_s": {"a": {"300 K": [67, 68, 70, 100], "600 K": [77, 77, 79, 100], "900 K": [88, 88, 89, 100]}, "b": {"300 K": [54, 54, 55, 72], "600 K": [60, 60, 61, 72], "900 K": [69, 69, 69, 76]}, "c": {"300 K": [89, 89, 89, 95], "600 K": [88, 88, 89, 93], "900 K": [90, 90, 90, 93]}}, "undoped_seebeck_coefficient_microvolt_per_K": {"300 K": -14, "600 K": -15, "900 K": -9}, "undoped_seebeck_coefficient_with_scattering_by_density_of_states_microvolt_per_K": {"300 K": 29, "600 K": 48, "900 K": 59}, "undoped_seebeck_coefficient_by_axis_microvolt_per_K": {"a": {"300 K": -21, "600 K": -24, "900 K": -21}, "b": {"300 K": -16, "600 K": -13, "900 K": -2}, "c": {"300 K": -6, "600 K": -7, "900 K": -2}}, "undoped_conductivity_over_relaxation_time_1e18_per_ohm_m_s": {"300 K": 70, "600 K": 75, "900 K": 82}, "undoped_conductivity_over_relaxation_time_by_axis_1e18_per_ohm_m_s": {"a": {"300 K": 67, "600 K": 77, "900 K": 88}, "b": {"300 K": 54, "600 K": 60, "900 K": 69}, "c": {"300 K": 89, "600 K": 88, "900 K": 90}}, "undoped_carriers_of_each_sign_per_cm3": {"300 K": 5.3e+20, "600 K": 6e+20, "900 K": 7.3e+20}, "fermi_level_above_the_conduction_band_bottom_eV": {"300 K": [0.17, 0.17, 0.18, 0.25], "600 K": [0.15, 0.15, 0.16, 0.24], "900 K": [0.13, 0.13, 0.14, 0.21]}, "conductivity_mass_in_electron_masses": {"300 K": [0.69, 0.69, 0.68, 0.73], "600 K": [0.75, 0.75, 0.76, 0.82], "900 K": [0.85, 0.85, 0.85, 0.91]}, "seebeck_mass_in_electron_masses": {"300 K": [2.3, 2.3, 2.3, 2.3], "600 K": [2.3, 2.3, 2.3, 2.3], "900 K": [2.3, 2.3, 2.3, 2.3]}, "highest_power_factor_over_relaxation_time_1e10_W_per_m_K2_s": {"300 K": 4.8, "600 K": 10, "900 K": 10}, "doping_at_that_power_factor_per_cm3": {"300 K": 1e+21, "600 K": 1e+21, "900 K": 1e+21}, "seebeck_coefficient_at_that_power_factor_microvolt_per_K": {"300 K": -23, "600 K": -34, "900 K": -34}, "overlap_of_these_bands_eV": 0.82}, "structure": {"cell": {"a": 7.661, "b": 4.02, "c": 6.911}, "sites": [["Pr", "2e", 0.25, 0, 0.3855], ["Co", "2e", 0.25, 0, 0.8194], ["Al", "2a", 0, 0, 0], ["Al", "2f", 0.25, 0.5, 0.0414], ["Al", "4j", 0.0718, 0.5, 0.7053]], "relaxed_in": "r²SCAN", "starting_structure": "a calculated one from the Materials Project"}, "ground_state": {"method": "r²SCAN", "program": "our DFT code", "energy_above_hull_meV_per_atom": 3, "magnetic_order_without_4f_moments": "none"}, "notes_on_the_results": {"notes": ["The bands are r²SCAN's, corrected by a fit to HSE06's own levels at 80 k-points. Near the edges the fit misses a point that is left out of it by about 19 meV, on average.", "The bands have an overlap of 0.82 eV, against an overlap of 0.74 eV in r²SCAN. A narrow gap or an overlap can change much with the method, and these results with it. The 4f electrons of Pr are held in the core. That leaves out their moments, which would scatter the carriers, and their levels, which may lie in the gap and trap them.", "Within 0.3 eV of their bottom, the conduction bands have minima at a point near k = (0, 0.45, 0.5) (2 valleys), at a point near k = (0, 0.29, 0) (2 valleys, 0.07 eV higher), at a point near k = (0.04, 0.5, 0.4) (2 valleys, 0.11 eV higher), at a point near k = (0, 0.13, 0.18) (4 valleys, 0.12 eV higher) and further off at other points. Here k is in the reciprocal axes of the conventional cell. Near the conduction band's bottom the fit misses one of HSE06's own levels by 27 meV, so a valley there may be only the fit's, and the electrons' masses and coefficients may be well off. Valleys with a barrier of under 15 meV between them count as one.", "These bands leave out spin–orbit coupling, which our DFT code can't give with the PAW files that we made to hold 4f in the core. It would change the coefficient wherever it splits or moves a band's edge. In VASP's r²SCAN, the bands have an overlap of 0.75 eV with it, and an overlap of 0.80 eV without.", "BoltzTraP2 interpolated the bands from 786 k-points that symmetry leaves distinct, and misses further points in and around the overlap by about 7 meV.", "If the real crystal has a gap, even HSE06 may leave it too narrow or closed, since the structure was relaxed without one, which can move the bonds that set it.", "The undoped crystal's own electrons and holes change the coefficient by 10 μV/K or more up to 10²¹ per cm³ at 300 K, up to 10²¹ at 600 K and up to 10²¹ at 900 K, and the second set's often at heavier doping and lower temperature too. Those values hang on the overlap, and on giving electrons and holes the same relaxation time.", "The undoped values hang on the overlap, and the coefficient above all on the assumption that electrons and holes have the same relaxation time. At 300, 600 and 900 K the two sets disagree even in its sign, so the bands alone don't settle it.", "The highest power factor is sought among the dopings of 10¹⁷ to 10²¹ per cm³ that give the coefficient the carriers' own sign, and leave the Fermi level within 0.5 eV of the overlap. At 600 and 900 K it is still rising at one of those limits. At 300, 600 and 900 K its coefficient is under 100 μV/K in size, so the carriers' own conduction of heat would leave a poor thermoelectric.", "The remaining notes are on the crystal's structure and ground state.", "Learned potentials relaxed some other structures of this formula and put them higher, and DFT didn't calculate them, so one may still be lower."]}, "run_times": {"this_property": ["Our DFT code, r²SCAN single point with band energies, 6 runs (12 atoms, 240 k-points): from 7 s (bands at 252 k-points) to 26 s (bands at 45 k-points) on 16 vCPUs, summing to 75 s.", "Our DFT code, r²SCAN single point with band energies, 2 runs (12 atoms, 240 k-points): 21 s (bands at 12 k-points) and 21 s (bands at 4 k-points) on 4 vCPUs (Intel Xeon).", "Gaussian-process model of a hybrid's correction to the bands, 4 runs: 2 s each on 4 vCPUs (AMD EPYC), summing to 8 s.", "Our DFT code, HSE06 single point with band energies, 3 runs (12 atoms, 45 k-points, light settings): from 2.6 min to 4.7 min (both of those: bands at 20 k-points) on 16 vCPUs, summing to 10 min.", "BoltzTraP2, band interpolation and Boltzmann transport (12 atoms, 14 bands, 786 irreducible k-points): 31 s on 4 vCPUs (AMD EPYC).", "BoltzTraP2, band interpolation and search for valleys (12 atoms, 14 bands, 786 irreducible k-points): 24 s on 4 vCPUs (AMD EPYC).", "Together these used 3.1 vCPU-hours."]}}